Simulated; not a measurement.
{"formula": "BiNi9TeS8", "space_group": "P4/mmm", "property": "magnetic ground state among collinear orders", "method": {"name": "r²SCAN", "program": "dft", "known_error": "On metals of V to Ni other than oxides and halides in our tests, it told rightly whether a magnet has a net moment or is an antiferromagnet in 82 of 96, made strong magnets' net moments 14% too large on average, and gave moments to 13 of 22 that have no magnetic order. Its competing phases and elements may have used one too. Put on one zero, their energies agreed within 0.13 meV per atom in nine of ten, but about one magnetic run in fifty ended in another state."}, "notes": ["The moments are spins alone, and a site's is that within a sphere whose radius is about 0.4 of its atom's shortest bond.", "A label such as Ni2 counts that element's sites, in the structure's order.", "The values with spin–orbit coupling rest on a further run, with no atom moved and the spins started along c. All the others leave it out."], "caution": "Some of these results are doubtful; see the notes after them.", "structure": {"cell": {"a": 7.277, "c": 5.411}, "sites": [["Bi", "1a", 0, 0, 0], ["Ni", "1b", 0, 0, 0.5], ["Ni", "8t", 0.1779, 0.5, 0.2506], ["Te", "1d", 0.5, 0.5, 0.5], ["S", "4j", 0.2711, 0.2711, 0], ["S", "4m", 0.3136, 0, 0.5]], "relaxed_in": "r²SCAN", "starting_structure": "a calculated one from the Materials Project"}, "values": {"magnetic_order": "antiferromagnetic", "kind_of_order_is_decided_in_this_method": false, "net_moment_μB_per_formula_unit": 0.0, "site_moments_μB": {"Ni2": [0.43, -0.43]}, "with_spin_orbit": {"sizes_of_spin_moments_μB": {"Ni": {"from": 0.0, "to": 0.44}}, "net_spin_moment_μB_per_formula_unit": 0.0}, "without_it_on_the_same_k_points": {"sizes_of_spin_moments_μB": {"Ni": {"from": 0.13, "to": 0.47}}, "net_spin_moment_μB_per_formula_unit": 0.13}, "list_of_orders": [{"order": "the ground state's order (spins opposed in all of the Ni2–Ni2 pairs at 2.69 Å, all at 4.26 Å and all of the bridged Ni2–Ni2 pairs at 5.40 Å)", "energy_meV_per_magnetic_atom": -3.7}, {"order": "parallel spins (0.5 μB on only 1/9 of the Ni)", "energy_meV_per_magnetic_atom": -1.3}, {"order": "spins opposed in all of the Ni1–Ni1 pairs at 5.38 Å (0.5 μB on only 1/9 of the Ni)", "energy_meV_per_magnetic_atom": -1.3}, {"order": "no moments", "energy_meV_per_magnetic_atom": 0}]}, "ground_state": {"method": "r²SCAN", "program": "dft", "energy_above_hull_meV_per_atom": 42}, "notes_on_the_results": {"notes": ["By their coarse meshes of k-points, the list's energies can be several meV off.", "The magnetic order is undecided, since the lowest states are too close to rank with confidence. One of them has a net moment of 1.0 μB per formula unit, and the values are for another. Spins are parallel out to 2.59 Å, and opposed in all of the Ni2–Ni2 pairs at 2.71 Å and in none at 3.32 Å. The spins form alternating (001) layers, 2.7 Å apart. The pairs that Te or S bridges at over 140° are Ni–S–Ni at 4.28 Å (144°), all opposed; and Ni–Te–Ni at 5.41 Å (180°), all opposed. DFT often gives a metal weak moments that the real one lacks, so this one's may not be real.", "This is the lowest state found from 42 collinear starts. The list's distances and energies, per magnetic atom, are from rougher runs with fewer k-points, on the structure relaxed from parallel spins. With the two compared states relaxed and with the full k-points, this state lies 4.4 meV per magnetic atom below the state without moments. The list leaves out further states, from −0.6 up. The atoms that count as magnetic here are 8/9 of the Ni."]}}